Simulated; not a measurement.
{"formula": "BaZn2Al4", "space_group": "Cmmm", "property": "Bader charges", "method": {"name": "r²SCAN, with Bader's analysis of the density", "program": "our DFT code", "known_error": "In our tests on over 100 crystals, our DFT code's and VASP's mean charges of an element differed by 0.01 e in the median, and by about 0.3 e at most, in perchlorates, where our DFT code's match a calculation with all the electrons."}, "notes": ["Sites are numbered by element in the order of the structure's list, and are given only where an element's atoms differ by 0.05 e or more.", "A Bader charge is not an oxidation state: in a salt it's usually smaller, and in an alloy it also counts how the atoms share the space.", "Our own script averages the atoms' charges, and gives any maximum of the density on a bond between two like atoms of a non-metal or metalloid to those atoms.", "Electrons between the atoms, as in an electride, count as an atom's unless the density has a maximum there."], "structure": {"cell": {"a": 4.365, "b": 15.158, "c": 4.32}, "sites": [["Ba", "2a", 0, 0, 0], ["Zn", "4j", 0, 0.4092, 0.5], ["Al", "4i", 0, 0.3081, 0], ["Al", "4j", 0, 0.1894, 0.5]], "relaxed_in": "r²SCAN", "starting_structure": "a calculated one from the Alexandria database"}, "values": {"mean_charges_e": {"Ba": 1.17, "Zn": -0.88, "Al": 0.15}, "charges_of_unlike_sites_e": {"Al1": 0.07, "Al2": 0.22}, "mean_basin_volumes_Å3": {"Ba": 25.9, "Zn": 22.6, "Al": 17.9}}, "ground_state": {"method": "r²SCAN", "program": "our DFT code", "energy_above_hull_meV_per_atom": 55, "magnetic_order": "none"}, "run_times": {"this_property": ["Our DFT code, r²SCAN single point with Bader charges (7 atoms, 672 k-points): 18 s on 4 vCPUs (AMD EPYC)."]}}